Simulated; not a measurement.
{"formula": "C13H17ClN2O3S", "space_group": "P-1", "property": "Bader charges", "method": {"name": "r²SCAN+rVV10, with Bader's analysis of the density", "program": "our DFT code", "known_error": "In our tests on over 100 crystals, our DFT code's and VASP's mean charges of an element differed by 0.01 e in the median, and by about 0.3 e at most, in perchlorates, where our DFT code's match a calculation with all the electrons."}, "notes": ["Sites are numbered by element in the order of the structure's list, and are given only where an element's atoms differ by 0.05 e or more.", "A Bader charge is not an oxidation state: in a salt it's usually smaller, and in an alloy it also counts how the atoms share the space.", "Our own script averages the atoms' charges, and gives any maximum of the density on a bond between two like atoms of a non-metal or metalloid to those atoms.", "The remaining notes are on the crystal's structure and ground state.", "In a crystal of molecules, the gap in r²SCAN+rVV10 was typically 35 to 45% narrower than by G₀W₀ in our tests."], "structure": {"cell": {"a": 7.37, "b": 9.052, "c": 10.654, "alpha": 98.73, "beta": 99.39, "gamma": 100.93}, "sites": [["C", "2i", 0.0061, 0.1918, 0.0469], ["C", "2i", 0.028, 0.7143, 0.8323], ["C", "2i", 0.0564, 0.2849, 0.9465], ["C", "2i", 0.0819, 0.81, 0.7345], ["C", "2i", 0.1498, 0.7702, 0.511], ["C", "2i", 0.2792, 0.0102, 0.4371], ["C", "2i", 0.3086, 0.1697, 0.4781], ["C", "2i", 0.3296, 0.9524, 0.322], ["C", "2i", 0.3348, 0.3747, 0.6527], ["C", "2i", 0.3797, 0.2676, 0.4005], ["C", "2i", 0.4045, 0.0522, 0.2469], ["C", "2i", 0.4267, 0.2099, 0.2848], ["C", "2i", 0.4825, 0.8501, 0.1109], ["H", "2i", 0.0489, 0.651, 0.0835], ["H", "2i", 0.0412, 0.6073, 0.6061], ["H", "2i", 0.0812, 0.2135, 0.8619], ["H", "2i", 0.098, 0.3742, 0.2141], ["H", "2i", 0.1213, 0.8956, 0.9989], ["H", "2i", 0.117, 0.1312, 0.0735], ["H", "2i", 0.1405, 0.653, 0.8563], ["H", "2i", 0.1902, 0.9834, 0.6069], ["H", "2i", 0.2749, 0.4498, 0.5942], ["H", "2i", 0.2924, 0.3891, 0.7461], ["H", "2i", 0.3109, 0.8303, 0.2936], ["H", "2i", 0.3483, 0.767, 0.0946], ["H", "2i", 0.3986, 0.3901, 0.4304], ["H", "2i", 0.4206, 0.1698, 0.8075], ["H", "2i", 0.4888, 0.4019, 0.666], ["H", "2i", 0.4817, 0.286, 0.2238], ["H", "2i", 0.4581, 0.1611, 0.9758], ["O", "2i", 0.1174, 0.9502, 0.7559], ["O", "2i", 0.2625, 0.2174, 0.594], ["O", "2i", 0.4577, 0.0035, 0.1341], ["N", "2i", 0.0907, 0.7232, 0.6182], ["N", "2i", 0.2054, 0.9217, 0.5214], ["S", "2i", 0.1448, 0.6319, 0.3848], ["Cl", "2i", 0.274, 0.4296, 0.009]], "relaxed_in": "r²SCAN+rVV10", "starting_structure": "a measured one from the Crystallography Open Database"}, "values": {"mean_charges_e": {"C": 0.36, "H": 0.11, "O": -1.18, "N": -1.33, "S": -0.04, "Cl": -0.34}, "charges_of_unlike_sites_e": {"C1": 0.05, "C2": -0.01, "C3": 0.08, "C4": 1.48, "C5": 0.78, "C6": 0.42, "C7": 0.53, "C8": 0.0, "C9": 0.44, "C10": -0.02, "C11": 0.52, "C12": -0.01, "C13": 0.45, "H1": 0.07, "H2": 0.47, "H3": 0.1, "H4": 0.05, "H5": 0.05, "H6": 0.04, "H7": 0.05, "H8": 0.52, "H9": 0.04, "H10": 0.06, "H11": 0.11, "H12": 0.02, "H13": 0.06, "H14": 0.05, "H15": 0.05, "H16": 0.06, "H17": 0.08, "O1": -1.21, "O2": -1.16, "O3": -1.16}, "mean_basin_volumes_Å3": {"C": 8.6, "H": 5.7, "O": 14.6, "N": 12.8, "S": 29.0, "Cl": 30.4}}, "ground_state": {"method": "r²SCAN+rVV10", "program": "our DFT code", "energy_above_hull_meV_per_atom": 218, "magnetic_order": "none"}, "notes_on_the_results": {"notes": ["The remaining notes are on the crystal's structure and ground state.", "Its volume ends 8% smaller than in the measured structure from which it began. The calculation leaves out thermal and zero-point expansion."]}, "run_times": {"this_property": ["Our DFT code, r²SCAN+rVV10 single point with Bader charges (74 atoms, 60 k-points): 53 s on 16 vCPUs (Intel Xeon)."]}}